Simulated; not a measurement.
{"formula": "PbLa2I2", "space_group": "P-3m1", "property": "effective masses", "method": {"name": "r²SCAN+rVV10 without spin–orbit coupling or phonons, as the bare bands' conductivity masses, averaged over each edge's carriers at 300 K", "program": "The DFT code and BoltzTraP2 26.3.1", "known_error": "In our tests on two lead chalcogenides, of whose gaps spin–orbit coupling takes much, masses without it were about four times the measured ones or more."}, "notes": ["A carrier's mass is the harmonic mean over directions.", "The distance to the next band is the least at one k-point, among the states within 0.1 eV of the edge.", "Spin–orbit coupling splits a degenerate valence top, and can make the holes' density-of-states mass lighter.", "The remaining notes are on the crystal's structure and ground state.", "The ground state's two gaps alone don't show whether spin–orbit coupling has inverted the bands.", "Without spin–orbit coupling, the gap in r²SCAN+rVV10 of a compound of Pb, Bi or Po can be far wider than the real one, as it is in PbTe and Bi₂Te₃.", "With spin–orbit coupling a gap in r²SCAN+rVV10 is usually too narrow, unless the bands are inverted, so it needn't be nearer the real one than the gap without."], "caution": "Some of these results are doubtful; see the notes after them.", "values": {"electron_mass_mₑ": 0.37, "electron_masses_by_direction_mₑ": {"in the ab plane": 0.3, "along c": 0.81}, "electron_density_of_states_mass_mₑ": 1.1, "effective_density_of_conduction_states_at_300_K_per_cm3": 2.9e+19, "conduction_bottom_at": "M", "distance_to_the_next_conduction_band_eV": 1.26, "hole_mass_mₑ": 1.6, "hole_masses_by_direction_mₑ": {"in the ab plane": 1.1, "along c": 15}, "hole_density_of_states_mass_mₑ": 3.0, "effective_density_of_valence_states_at_300_K_per_cm3": 1.3e+20, "valence_top_at": "Γ", "distance_to_the_next_valence_band_eV": 0.0}, "structure": {"cell": {"a": 4.645, "c": 10.861}, "sites": [["Pb", "1a", 0, 0, 0], ["La", "2d", "1/3", "2/3", 0.1666], ["I", "2d", "1/3", "2/3", 0.6537]], "relaxed_in": "r²SCAN+rVV10", "starting_structure": "a calculated one from the Open Quantum Materials Database"}, "ground_state": {"method": "r²SCAN+rVV10", "program": "dft", "energy_above_hull_meV_per_atom": 0, "magnetic_order": "none"}, "notes_on_the_results": {"notes": ["Spin–orbit coupling, which is left out, takes much of HSE06's gap, so the real masses may be far from these, and even several times lighter.", "Two bands meet at the valence top, to within 5 meV.", "Spin–orbit coupling may invert these bands, which would make these masses false."]}, "run_times": {"this_property": ["r²SCAN+rVV10 single point with band energies (5 atoms, 144 k-points, bands at 31 k-points): 15 s on 4 vCPUs (Intel Xeon).", "r²SCAN+rVV10 single point with band energies, 5 runs (5 atoms, 144 k-points): from 5 s (bands at 258 k-points) to 11 s (bands at 320 k-points) on 16 vCPUs (AMD EPYC), summing to 37 s.", "BoltzTraP2, band interpolation and Boltzmann transport (5 atoms, 3 bands, 670 irreducible k-points): 13 s on 4 vCPUs (Intel Xeon).", "Together these used 12 vCPU-minutes."]}}